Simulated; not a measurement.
{"formula": "CuO", "space_group": "P4_2/mmc", "property": "thermal expansion", "method": {"name": "the quasi-harmonic approximation to first order (Grüneisen's relation), by finite displacements in r²SCAN", "program": "The DFT code for the forces and stresses, with our own scripts for the phonons and their sums", "known_error": "In our test of r²SCAN on 31 insulators without moments, mostly simple and all bonded in three dimensions, the mean coefficient near 300 K was typically 9% from the measured one, and nine in ten were within 20%, while the seven whose axes were compared, all uniaxial, were typically 1 × 10⁻⁶/K off along an axis and 4 at worst, which a crystal that expands more may exceed."}, "notes": ["The phonons are frozen waves at 6 special wavevectors, in supercells of up to 48 atoms, with the crystal pulled and pushed by up to 0.8%.", "The modes and the stiffness are kept as at 0 K, so above 300 K a real crystal's coefficient usually rises further than these do.", "The full quasi-harmonic approximation, which lets the crystal soften as it swells and here, as a simplification, takes each frequency as a straight line in the strain, tends to overshoot in insulators.", "The listed modes are at the volume of 0 K, and their Grüneisen parameters are for pressure from all sides. A single mode's is less sure than a group's, above all at a low frequency.", "Left out are defects, melting and other changes of phase, and any anharmonicity beyond the modes' shift with strain.", "The spins are held in their order of 0 K at every temperature, so the change of volume as that order is lost, as in Invar, is left out too, as is their heat capacity.", "Heat's excitation of an ion's low-lying d or f levels isn't calculated, so where such levels are unequally filled the axes can be far off.", "A mean coefficient is over the directions, and at one temperature unless a range is named. The bulk moduli are Reuss's bound. Those at 0 and 300 K are the static lattice's at those temperatures' volumes, so they have only the softening that comes from swelling. The modes are grouped by frequency, and their Grüneisen parameters are weighted by heat capacity. Those, the thermal pressures and any compliances are at the volume of 0 K with zero-point motion, and the mean coefficient is the thermal pressure over three times the modulus there.", "Wavevectors q are in the reciprocal axes of the conventional cell.", "The remaining notes are on the crystal's structure and ground state.", "A real form can lie above another if it is made at high pressure or temperature. DFT can also misrank two forms, as r²SCAN puts rutile above anatase, and hcp Co above bcc.", "r²SCAN binds monovalent Cu in oxides too weakly against divalent Cu and the metal, by about 0.1 eV for each Cu atom in our test against measurement. So it makes Cu₂O unstable against CuO and Cu, though the real one is stable.", "r²SCAN can choose the wrong magnetic order, or give one to a crystal that really has none."], "caution": "Some of these results are doubtful; see the notes after them.", "values": {"mean_linear_expansion_at_300_K_1e-6_per_K": 5.5, "expansion_by_axis_at_300_K_1e-6_per_K": {"a": 6.3, "b": 6.3, "c": 4.0}, "thermal_pressure_by_axis_at_300_K_MPa_per_K": {"a": 2.5, "b": 2.5, "c": 3.1}, "compliances_at_0_K_per_TPa": {"S11 + S12": 4.16, "S13": -1.29, "S33": 3.31}, "mean_linear_expansion_by_temperature_1e-6_per_K": {"100 K": null, "200 K": 3.8, "300 K": 5.5, "400 K": 6.4, "500 K": 6.8, "700 K": 7.3, "1000 K": 7.5, "1300 K": 7.6}, "mean_linear_expansion_from_300_to_1000_K_1e-6_per_K": 7.0, "fully_quasi_harmonic_expansion_at_300_K_1e-6_per_K": 5.6, "mean_gruneisen_parameter_at_300_K": 0.84, "mean_frequency_by_half_of_the_modes_cm-1": {"lower": 178, "upper": 482}, "gruneisen_parameter_by_half_of_the_modes": {"lower": 0.4, "upper": 1.5}, "part_of_mean_expansion_by_half_of_the_modes_1e-6_per_K": {"lower": 1.4, "upper": 4.1}, "thermal_pressure_at_300_K_MPa_per_K": 2.6, "zero_point_swelling_percent_of_volume": 0.71, "volume_at_300_K_Å3_per_atom": 10.86, "density_at_300_K_g_per_cm3": 6.08, "static_bulk_modulus_GPa": 159, "bulk_modulus_at_0_K_GPa": 155, "bulk_modulus_at_300_K_GPa": 154, "heat_capacity_at_constant_pressure_at_300_K_J_per_K_mol_atoms": 19.9, "specific_heat_at_300_K_J_per_g_K": 0.5, "calculated_wavevectors": [{"at": "q = (1/6, 1/6, 0)", "percent_of_zone": 22.2, "modes_as_cm-1_and_gruneisen_parameter": [[57, -1.7], [99, 0.5], [123, 1.0], [185, 0.17], [205, 0.49], [272, 1.02], [360, 1.78], [374, 1.9], [482, 1.29], [501, 1.83], [534, 1.21], [618, 1.18]]}, {"at": "q = (1/6, 1/6, 1/2)", "percent_of_zone": 22.2, "modes_as_cm-1_and_gruneisen_parameter": [[120, 0.1], [123, 0.3], [139, 0.2], [144, 0.3], [228, 1.07], [233, 1.17], [405, 1.36], [427, 1.29], [442, 1.63], [485, 1.5], [567, 1.43], [569, 1.4]]}, {"at": "q = (1/2, 1/6, 0)", "percent_of_zone": 22.2, "modes_as_cm-1_and_gruneisen_parameter": [[136, -0.3], [149, 0.2], [162, 0.3], [168, 1.2], [191, 0.3], [297, 0.96], [379, 1.59], [455, 1.65], [456, 1.91], [488, 1.57], [501, 1.16], [628, 1.26]]}, {"at": "q = (1/2, 1/6, 1/2)", "percent_of_zone": 22.2, "modes_as_cm-1_and_gruneisen_parameter": [[129, 0.7], [147, -0.6], [159, 0.5], [170, 0.01], [216, 0.56], [317, 1.1], [377, 1.69], [435, 1.46], [481, 1.34], [511, 1.45], [520, 1.5], [567, 1.55]]}, {"at": "M", "percent_of_zone": 5.6, "modes_as_cm-1_and_gruneisen_parameter": [[125, -0.3], [176, 0.13], [195, 0.37], [195, 0.37], [228, 0.25], [341, 1.33], [377, 2.22], [451, 1.43], [451, 1.43], [499, 1.5], [499, 1.5], [631, 1.33]]}, {"at": "A", "percent_of_zone": 5.6, "modes_as_cm-1_and_gruneisen_parameter": [[152, 0.0], [152, 0.0], [186, 0.09], [200, 0.47], [279, 0.71], [279, 0.71], [444, 1.34], [472, 1.67], [484, 1.31], [493, 1.59], [527, 1.62], [527, 1.62]]}]}, "measured": ["Measured on CuO (monoclinic, C2/c): density 6.4 g/cm³ (298 K).", "Measured on CuO (C2/c): density 6.4 g/cm³ (293 to 298 K).", "Measured on CuO (C2/c): heat capacity 42.2 J/(mol K), or 21.1 J/(K·mol of atoms) (298 K, printed as molar C_V).", "Measured on CuO (C2/c): heat capacity 21.1 J/(K·mol of atoms) (298 K).", "Measured on CuO (C2/c): heat capacity 42.33 J/(mol K), or 21.16 J/(K·mol of atoms) (298 K).", "Measured on CuO (C2/c): linear thermal expansion coefficient 9.3 10⁻⁶/K (mean).", "Measured on CuO (C2/c): linear thermal expansion coefficient 9.3 10⁻⁶/K (293 to 873 K).", "Measured on CuO (C2/c): volume 10.13 Å³/atom (diffraction)."], "structure": {"cell": {"a": 2.894, "c": 5.141}, "sites": [["Cu", "2c", 0, 0.5, 0], ["O", "2e", 0, 0, 0.25]], "relaxed_in": "r²SCAN", "starting_structure": "a measured one from the Crystallography Open Database"}, "ground_state": {"method": "r²SCAN", "program": "dft", "energy_above_hull_meV_per_atom": 9, "magnetic_order": "antiferromagnetic"}, "notes_on_the_results": {"notes": ["As a check, a set that samples the zone more coarsely (3 special wavevectors, in supercells of up to 32 atoms) gives a mean coefficient of 5.1 × 10⁻⁶/K and a mean Grüneisen parameter of 0.78. Along an axis the two sets' coefficients differ by up to 0.5 × 10⁻⁶/K. Both sets were chosen by the learned potential PET-OMat, which gives 6.1 × 10⁻⁶/K for the mean coefficient, on a structure that the potential relaxed and DFT didn't.", "At 100 K these wavevectors give a mean coefficient of 1.1 × 10⁻⁶/K, which may be far off and isn't counted as a result, since they stand poorly for the lowest modes.", "In the coarser set of wavevectors, the Grüneisen parameters of the groups of modes differ by up to 0.07, and their mean frequencies by up to 2%.", "Modes with a negative Grüneisen parameter cancel 7% of what the rest adds to the mean coefficient. In the coarser set that share is 11%.", "In DFT the crystal has no imaginary mode at the wavevectors that were calculated for these numbers, near the volume that zero-point motion gives it. It is stable throughout the zone in the learned potential PET-OMat, on a structure that the potential relaxed and DFT didn't.", "A separate calculation of its harmonic spectrum, by frozen waves, found no imaginary mode at its own wavevectors.", "The remaining notes are on the crystal's structure and ground state.", "Its volume ends 6% larger than in the measured structure from which it began, which is beyond the usual error.", "The crystal's relaxation began in space group C2/c with 4 atoms in the primitive cell, and ended within 0.03 Å of the higher symmetry of space group P4_2/mmc.", "The crystal lies 9 meV per atom above another structure of this formula, one from the Materials Project in space group C2/c. That structure was calculated in its measured magnetic order, which our search of orders doesn't reach.", "Without a U, the gap in r²SCAN of a compound with moments on an open d shell can be several times too narrow."]}, "run_times": {"this_property": ["The learned potential PET-OMat, relaxation, and quasi-harmonic phonons in supercells (4-atom unit cell): 77 s on 4 vCPUs (AMD EPYC).", "r²SCAN single point, 10 runs (8 atoms, 576 k-points, spin-polarised): 10 to 16 s each on 4 vCPUs (AMD EPYC), summing to 2.2 min.", "r²SCAN single point, 120 runs (spin-polarised): from 21 s (8 atoms, 630 k-points) to 2.6 min (48 atoms, 96 k-points) on 16 vCPUs (AMD EPYC), summing to 2.5 h.", "Together these used 40 vCPU-hours."]}}